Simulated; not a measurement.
{"material": "A free film of antipolar orthorhombic (Pbca) Hf0.5Zr0.5O2 with (001) faces, 6 layers of cations thick, at its crystal's own lattice, with 2 × (HF taken up) on each face of the cell", "series": ["A free film of antipolar orthorhombic (Pbca) Hf0.5Zr0.5O2 with (001) faces, 6 layers of cations thick, at its crystal's own lattice, with both faces ended alike. What changes is the ending.", "A free film of a compound in the phase antipolar orthorhombic (Pbca) with (001) faces, 6 layers of cations thick, at its crystal's own lattice, with 2 × (HF taken up) on each face of the cell. What changes is the compound."], "method": "Plane-wave PAW DFT in VASP 6.6.1, with static nuclei and a 600 eV cutoff, on a neutral periodic film of Zr12Hf12O48F4H4 with 14 Å of vacuum and a dipole correction. It was cut from the crystal's r²SCAN+rVV10 structure (indexed on a cell of 10.024, 5.238 and 5.063 Å at 90.0°, 90.0° and 90.0°), with a face of 5.238 × 10.024 Å at 90.0°. Hf and Zr fill alternate planes, which cross the film. Energies are on a 2×1 k-mesh that is shifted off Γ. Levels are on a 2×2 one with Γ, which can miss a band's edge, and so are HSE06's energies, as differences from r²SCAN+rVV10's. One-shot HSE06 is HSE06's energy and levels on r²SCAN+rVV10's orbitals, without self-consistency. There is no vibrational energy, substrate or electrode. The learned potential PET-MAD, with an electrostatic term of ours, relaxed 1483 arrangements of a face on 5 cuts of the crystal, with the inside held, and then 116 whole films. With its steps, r²SCAN+rVV10 relaxed 4 structures, and this is the lowest that keeps the phase. The others ended +0.20, +0.21 and +0.56 eV from it. No larger cell was searched, and no other phase unless the film fell into it. Every atom was free, with no symmetry. The other functionals' values are single points on that structure and on its crystal's. By our own marks, a film keeps its phase if at most a twentieth of its middle layers' bonds break, as few are new, and as vectors they lie within 0.35 Å of the crystal's on average. A bond that moves by over 1.2 Å counts as broken.", "known_errors": ["We have no measured energy for this sort of ending.", "The crystals' ionisation energies in HSE06, one-shot or self-consistent, against 9 from photoemission on oxides and GaN: 7% off on average (our mark is 10%), and 3 are too large in size; the changes between them are 71% off (mark 50%), and 24 of 27 go the right way. This missed our marks.", "A search with twice the effort, from another seed, found a lower form, by over 0.02 J/m², in 3 of 34 films with an ending or moved ions that keep their phase. The largest gain was 0.09 J/m², or 8% of their mean surface energy.", "The records give the forms so found, but a film with no such start may have missed as much.", "With hydrogen on the faces, the levels depend on which of several nearly tied arrangements is lowest. In 33 of our first 94 watered films with several forms, those within 0.1 eV of each other differed by over 0.5 eV in the vacuum's step, and by up to 1.9 eV, or 30% of an ionisation energy.", "In PBEsol, Quantum ESPRESSO's energies for each area differ from VASP's by 1.1% on average, in 82 of our bare films.", "On average over the 306 of our bare Hf0.5Zr0.5O2 films that had both, one-shot HSE06 differs from self-consistent HSE06 by 0.2% in the energy for each area, +0.05 eV (+0.6%) in the ionisation energy and +0.13 eV (+2.4%) in the gap."], "doubts": ["Some of these results are doubtful; see the notes after them."], "thickness_at_the_crystal's_density_nm": 1.52, "r²SCAN+rVV10_phase": "Of the 84 bonds that its middle has as cut, it has broken 0, and it has made 0 new. As vectors they lie 0.03 Å from the crystal's. The coordination there is 6.8. So it keeps its phase.", "energies": {"about": "The film's energy over that of its crystal and the gases, for the area of its two faces, so it's their mean. The cell takes up 4 HF, as free molecules at 0 K.", "surface_energy_J_per_m2": {"r²SCAN+rVV10": 0.309, "r²SCAN": 0.129, "PBEsol": 0.154, "LDA": 0.214, "one-shot HSE06": 0.086, "spread_as_percent_of_the_main_value": 72}, "the_compound's_usual_phase": "monoclinic (P2₁/c)", "the_film's_energy_over_that_phase's_crystal_and_the_gases_meV_per_cation": {"r²SCAN+rVV10": 106.4, "r²SCAN": 76.6, "PBEsol": 83.2, "LDA": 85.8, "one-shot HSE06": 78.6}, "its_own_crystal's_part_of_that_meV_per_cation": {"r²SCAN+rVV10": 22.0, "r²SCAN": 41.3, "PBEsol": 41.1, "LDA": 27.2, "one-shot HSE06": 55.1}, "coverage": "3.81 × (HF taken up) per nm²", "energy_of_the_change_from_the_bare_film_eV": {"for": "each (HF taken up)", "r²SCAN+rVV10": -2.907, "r²SCAN": -2.754, "PBEsol": -2.471, "LDA": -2.774, "one-shot HSE06": -2.573, "methods_agree_on_the_sign": "yes"}}, "r²SCAN+rVV10_stress": {"about": "The film's stress beyond its crystal's, as the mean of its two faces. It's positive where a face would shrink, and x is along the cell's first axis.", "surface_stress_N_per_m": {"xx": 0.27, "yy": 0.57, "xy": 0.0}}, "levels_eV": {"the_top's_vacuum_over_the_bottom's": {"r²SCAN+rVV10": 0.0, "r²SCAN": 0.0, "PBEsol": 0.0, "LDA": 0.0}, "about_the_edges": "Against the vacuum beside each face. The film's own edges are its last filled and first empty levels, wherever in the film they lie. The crystal's edges are those of the bulk, placed by the mean potential at the middle layers' cations, so they leave out surface states and confinement.", "the_film's_own_edges": {"r²SCAN+rVV10": {"top": {"ionisation_energy": 7.31, "electron_affinity": 2.65}, "bottom": {"ionisation_energy": 7.31, "electron_affinity": 2.64}, "gap": 4.66}, "one-shot HSE06": {"top": {"ionisation_energy": 8.08, "electron_affinity": 2.17}, "bottom": {"ionisation_energy": 8.08, "electron_affinity": 2.17}, "gap": 5.91}}, "the_crystal's_edges": {"r²SCAN+rVV10": {"top": {"ionisation_energy": 7.32, "electron_affinity": 2.76}, "bottom": {"ionisation_energy": 7.31, "electron_affinity": 2.76}, "gap": 4.55}, "one-shot HSE06": {"top": {"ionisation_energy": 8.07, "electron_affinity": 2.29}, "bottom": {"ionisation_energy": 8.07, "electron_affinity": 2.28}, "gap": 5.78}}, "change_in_the_crystal's_ionisation_energy_from_the_bare_film_as_the_faces'_mean": {"r²SCAN+rVV10": -0.46, "one-shot HSE06": -0.46, "methods_agree_on_the_sign": "yes"}}, "r²SCAN+rVV10_structure": {"about": "Coordinations are Hoppe's effective ones, with their weighted bond lengths. An anion's charge is Bader's, with its hydrogens'. A face's anions are those down to 1.2 Å under its outer layer of cations.", "space_group_within_0.05_A": "P2_1", "its_cut_leaves_two_like_faces": true, "the_crystal": {"coordination": 6.9, "bond_A": 2.141, "bader_charge_e": 2.67, "anions": ["8 O on 3 cations at 2.11 Å, -1.33 e", "8 O on 4 cations at 2.18 Å, -1.34 e"]}, "layers_of_cations_from_the_top": {"coordination": [5.6, 6.8, 6.8, 6.8, 6.8, 5.6], "bond_A": [2.076, 2.141, 2.141, 2.141, 2.141, 2.076], "bader_charge_e": [2.67, 2.67, 2.67, 2.67, 2.67, 2.67]}, "spacings_between_them_A": [2.466, 2.528, 2.522, 2.528, 2.467], "their_changes_from_the_crystal's_percent": [-2.6, -0.1, -0.4, -0.1, -2.6], "each_face's_anions_and_any_foreign_ones_inside": {"top": ["2 F on 1 cation at 1.96 Å, -0.74 e", "2 O on 2 cations at 1.98 Å, -1.27 e", "2 O on 3 cations at 2.09 Å, -1.31 e", "3 O on 4 cations at 2.19 Å, -1.35 e", "2 OH on 2 cations at 2.18 Å, -0.67 e"], "bottom": ["2 F on 1 cation at 1.96 Å, -0.74 e", "2 O on 2 cations at 1.98 Å, -1.27 e", "2 O on 3 cations at 2.09 Å, -1.31 e", "3 O on 4 cations at 2.19 Å, -1.35 e", "2 OH on 2 cations at 2.18 Å, -0.67 e"]}, "cell_A": [[5.238, 0.0, 0.0], [0.0, 10.024, 0.0], [0.0, 0.0, 30.5]], "fractional_positions": {"H": "0.5604 0.4568 0.7702; 0.0772 0.0508 0.7699; 0.4226 0.5510 0.2303; 0.9375 0.9571 0.2298", "F": "0.1464 0.3745 0.7616; 0.6550 0.1222 0.7597; 0.8445 0.6223 0.2404; 0.3529 0.8745 0.2386", "O": "0.6500 0.4988 0.7463; 0.1645 0.0070 0.7461; 0.1278 0.6917 0.7207; 0.6246 0.8099 0.7178; 0.6270 0.2855 0.6859; 0.1307 0.2168 0.6849; 0.2429 0.4791 0.6691; 0.7446 0.0258 0.6686; 0.7640 0.5287 0.6659; 0.2626 0.9751 0.6654; 0.3865 0.7056 0.6395; 0.8913 0.7941 0.6391; 0.8744 0.2910 0.6049; 0.3724 0.2083 0.6039; 0.2585 0.4768 0.5836; 0.7374 0.5241 0.5835; 0.7586 0.0254 0.5833; 0.2380 0.9782 0.5831; 0.1215 0.7055 0.5600; 0.6195 0.7931 0.5593; 0.6196 0.2908 0.5226; 0.1225 0.2079 0.5215; 0.7599 0.5242 0.5003; 0.2390 0.4777 0.5003; 0.2600 0.9776 0.4999; 0.7391 0.0242 0.4999; 0.3767 0.7078 0.4786; 0.8794 0.7908 0.4776; 0.8795 0.2931 0.4408; 0.3776 0.2055 0.4401; 0.2611 0.4782 0.4170; 0.7404 0.5254 0.4169; 0.7617 0.0241 0.4167; 0.2406 0.9768 0.4166; 0.1268 0.7084 0.3963; 0.6247 0.7910 0.3952; 0.6079 0.2941 0.3610; 0.1126 0.2057 0.3606; 0.2366 0.4752 0.3347; 0.7352 0.0287 0.3342; 0.7546 0.5259 0.3315; 0.2563 0.9792 0.3310; 0.3684 0.7168 0.3153; 0.8721 0.7855 0.3142; 0.8745 0.3099 0.2822; 0.3714 0.1917 0.2795; 0.3350 0.5072 0.2541; 0.8490 0.9988 0.2538", "Zr": "0.9502 0.3866 0.7070; 0.9784 0.8660 0.7044; 0.5303 0.3828 0.6254; 0.5397 0.8865 0.6235; 0.9626 0.3832 0.5419; 0.9664 0.8829 0.5410; 0.5327 0.3829 0.4592; 0.5365 0.8832 0.4582; 0.9595 0.3865 0.3766; 0.9688 0.8828 0.3748; 0.5209 0.3660 0.2957; 0.5490 0.8867 0.2932", "Hf": "0.4516 0.1137 0.7061; 0.4752 0.6333 0.7032; 0.0317 0.1157 0.6254; 0.0379 0.6124 0.6230; 0.4622 0.1142 0.5420; 0.4654 0.6149 0.5409; 0.0337 0.1149 0.4593; 0.0369 0.6143 0.4582; 0.4612 0.1125 0.3772; 0.4674 0.6156 0.3747; 0.0240 0.1333 0.2969; 0.0476 0.6138 0.2941"}}, "notes_on_the_results": {"doubts": ["The bare film that its change counts from lies on another cut of the crystal, so that change includes rearranging the film from one cut to the other.", "The bare film that its change counts from is only metastable, 0.16 J/m² over one that has left the phase, in r²SCAN+rVV10."]}, "run_times": ["a crystal's r²SCAN+rVV10 relaxation in VASP, with steps from PET-MAD, 2 runs (12 to 24 atoms): 255 to 538 s each on 16 vCPUs (AMD EPYC).", "a search of the faces with the learned potential PET-MAD, 14 runs (72 to 80 atoms): 213 to 574 s each on 16 vCPUs (AMD EPYC, Intel Xeon).", "a film's r²SCAN+rVV10 relaxation in VASP, with steps from PET-MAD, 9 runs (72 to 80 atoms): 866 to 2,061 s each on 16 vCPUs (AMD EPYC).", "relaxations with the learned potential PET-MAD, 6 runs (72 to 80 atoms): 33 to 101 s each on 8 vCPUs (AMD EPYC, Intel Xeon).", "a film's r²SCAN+rVV10 relaxation in VASP, with steps from PET-MAD (80 atoms): 696 s on 32 vCPUs (Intel Xeon).", "a film's single points in VASP, in r²SCAN+rVV10, r²SCAN, PBEsol and the LDA, with Bader's charges by critic2, 2 runs (72 to 80 atoms): 1,800 to 1,816 s each on 16 vCPUs (AMD EPYC, Intel Xeon).", "a film's one-shot HSE06 single point in VASP, after one in r²SCAN+rVV10, 2 runs (72 to 80 atoms): 1,323 to 1,807 s each on 32 vCPUs (AMD EPYC).", "a crystal's single points in VASP, in r²SCAN+rVV10, r²SCAN, PBEsol and the LDA, with Bader's charges by critic2 (24 atoms): 455 s on 8 vCPUs (AMD EPYC).", "a crystal's one-shot HSE06 single point in VASP, after one in r²SCAN+rVV10, 2 runs (24 atoms): 251 to 337 s each on 16 vCPUs (AMD EPYC).", "a crystal's single points in VASP, in r²SCAN+rVV10, r²SCAN, PBEsol and the LDA, with Bader's charges by critic2, 2 runs (12 to 24 atoms): 322 to 362 s each on 16 vCPUs (AMD EPYC).", "a crystal's one-shot HSE06 single point in VASP, after one in r²SCAN+rVV10 (12 atoms): 210 s on 8 vCPUs (AMD EPYC).", "a molecule's r²SCAN+rVV10 relaxation in VASP, and its single points in the other functionals (2 atoms): 496 s on 16 vCPUs (AMD EPYC)."]}